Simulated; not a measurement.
{"conductor": "Ti (hcp)", "boundary": "(21-34) twin boundary", "disorientation_deg": 82, "series": ["The resistance of grain boundaries in Ti (hcp): twins by 180° about the boundary's normal", "The resistance of the (21-34) twin boundary in hcp conductors"], "method": "Landauer transmission at zero bias between two semi-infinite perfect crystals, from plane-wave PAW DFT in our DFT code, in r²SCAN, PBEsol and LDA, all on one structure. The junction's potential comes from a slab of 134 atoms, with about 15 Å or more of each crystal, k-points that span 38 Å or more, a Gaussian smearing of 0.1 eV and no search for lower electronic states. Each crystal's potential comes from a bulk run of its own. The plane waves fade out smoothly around 360 eV in r²SCAN, 330 eV in PBEsol and 360 eV in LDA. The conductance per area, G, is averaged over the electrons' energies at 300 K, with the atoms at rest, and is summed over 553 inequivalent k-points in r²SCAN, which the program refined. With G₁ and G₂ the perfect crystals' ballistic conductances, the specific resistance is 1/G − (1/G₁ + 1/G₂)/2, a formula that takes the arriving electrons' directions to be randomised. G is both spins' sum, as if they mixed freely in the crystals. 1 fΩ m² is 10⁻¹⁵ Ω m². In r²SCAN, PBEsol and LDA we left out the program's second self-consistent run, at 300 K and on refined k-points.", "structure_found_by": "The clean boundary is flat, ordered and at 0 K. 2,809 trials on interatomic potentials, ranked by the learned potential PET-MAD, proposed its forms. r²SCAN relaxed the best in a periodic bicrystal, whose boundaries are about 13 Å apart, and this is the lowest that ended soundly, or the simplest that ties with it. It was then set between two perfect crystals at r²SCAN's lattice, which were held at the offset of that bicrystal's grains, and r²SCAN relaxed the 19 Å between them again, in a slab with about 7 Å or more of each.", "tests": "On 15 ordered grain boundaries in 11 conductors, 25 Å of each crystal in the slab changed the resistance by at most 0.5%. Relaxing a region about 10 Å thicker around each of those boundaries changed its resistance by at most 2%. As a second code, SIESTA with TBtrans repeated 200 of our smaller ordered boundaries in PBEsol, on the same structures and by the same formula. Of those, 95 had a guest, and 183 were drawn at random. It gave no result on 2 more. Our DFT code's whole resistance differed from SIESTA's by a median 1.3%, and by at most 20%.", "lab_check": "This method missed its lab check. As a share of what measured polycrystals show for each boundary crossed, which is itself uncertain by up to twofold, the median resistance of clean coincidence boundaries was about 90% in Al, 20% in Cu and 20% in Ni. Against less certain measurements it was about 50% in Au and 80% in Mo. Aluminium's coherent twin resisted 9 times as much as in its one measurement, in each of two programs. Earlier studies by this method missed too, as real boundaries in bulk metals resisted more than the calculated ones.", "doubts": ["Some of these results are doubtful; see the notes after them."], "results": {"r²SCAN": {"specific_resistance_fOhm_m2": 2.22, "conductance_per_fOhm_m2": 0.2634, "perfect_crystal's_ballistic_conductance_per_fOhm_m2": 0.635, "percent_of_channels_reflected": 58.5, "specific_resistance_by_spin_fOhm_m2": {"up": 4.1, "down": 4.82}, "largest_moment_inside_each_crystal_muB": [-0.11, -0.11], "program's_estimate_of_the_k_sum's_error_in_the_conductance_percent": 0.8}, "PBEsol": {"specific_resistance_fOhm_m2": 1.97, "conductance_per_fOhm_m2": 0.2868, "perfect_crystal's_ballistic_conductance_per_fOhm_m2": 0.658, "percent_of_channels_reflected": 56.4, "specific_resistance_by_spin_fOhm_m2": {"up": 3.93, "down": 3.93}, "program's_estimate_of_the_k_sum's_error_in_the_conductance_percent": 0.8}, "LDA": {"specific_resistance_fOhm_m2": 1.97, "conductance_per_fOhm_m2": 0.2872, "perfect_crystal's_ballistic_conductance_per_fOhm_m2": 0.663, "percent_of_channels_reflected": 56.7, "specific_resistance_by_spin_fOhm_m2": {"up": 3.93, "down": 3.93}, "program's_estimate_of_the_k_sum's_error_in_the_conductance_percent": 0.8}}, "range_across_methods_as_percent_of_their_mean": 12.4, "resistivity_that_one_such_boundary_across_a_line_every_10_nm_would_add_uOhm_cm": {"r²SCAN": 22.2, "PBEsol": 19.7, "LDA": 19.7}, "copper_calculated_likewise": {"boundary": "Σ5 (210)[001] symmetric tilt boundary", "specific_resistance_fOhm_m2": {"r²SCAN": 0.142, "PBEsol": 0.14, "LAK": 0.146}, "this_boundary's_over_that": {"r²SCAN": 16, "PBEsol": 14}}, "the_boundary": {"about": "In r²SCAN, for the clean boundary in the periodic bicrystal. A bond joins atoms within 3.52 Å. An atom is disturbed if its neighbours lie, as a root mean square, over a tenth of the shortest bond from their places in either grain.", "lattice_constants_A": [2.936, 2.936, 4.638], "energy_J_m2": 0.786, "excess_volume_A3_per_A2": 0.07, "repeat's_area_A2": 46.8, "the_boundary's_plane_is": "no mirror or glide plane", "disturbed_atoms_per_nm2": 40.6, "net_bonds_missing_per_nm2": 0.0, "shortest_distances_A": {"bicrystal": {"Ti–Ti": 2.59}, "bulk": {"Ti–Ti": 2.87}}}, "its_electrons": {"method": "r²SCAN", "percent_reflected_at_0.15_eV_below_the_Fermi_level_at_it_and_0.15_eV_above": [58, 58, 61], "least_and_most_moment_muB": {"Ti": [-0.59, 0.62]}}, "structure": {"repeat_in_the_plane_A": [[6.8825, 0.0, 0.0], [-3.1259, 6.7983, 0.0]], "lower_crystal": {"fills_the_heights_below_A": 3.901, "vectors_A": [[-6.8825, 0.0, 0.0], [3.1259, -6.7983, 0.0], [1.8783, 2.1314, 0.7399]], "atoms_A": [["Ti", 4.293, 1.015, 6.737], ["Ti", 2.104, 0.323, 8.463]]}, "atoms_between_A": [["Ti", 5.224, 1.132, 4.034], ["Ti", 2.413, 1.423, 4.507], ["Ti", 0.23, 3.266, 4.754], ["Ti", 4.289, 3.545, 5.27], ["Ti", 2.099, 5.393, 5.511], ["Ti", -0.708, 5.694, 5.97], ["Ti", 0.228, 0.748, 6.246], ["Ti", 4.277, 1.001, 6.755], ["Ti", 2.086, 2.856, 6.991], ["Ti", -0.699, 3.197, 7.464], ["Ti", 3.994, 5.008, 7.698], ["Ti", 1.124, 5.258, 8.238], ["Ti", 2.069, 0.282, 8.5], ["Ti", 6.209, 0.622, 8.948], ["Ti", 4.015, 2.478, 9.134], ["Ti", 1.095, 2.714, 9.67], ["Ti", -1.11, 4.601, 10.131], ["Ti", 3.051, 4.889, 10.335], ["Ti", 0.871, 6.786, 10.562], ["Ti", 1.154, 0.315, 11.305], ["Ti", 5.75, 1.958, 11.553], ["Ti", 3.049, 2.446, 11.726], ["Ti", 0.928, 4.191, 11.99], ["Ti", 3.035, 5.75, 12.986], ["Ti", 0.105, 6.707, 13.032], ["Ti", -1.514, 4.282, 13.176], ["Ti", 0.697, 2.234, 13.706], ["Ti", 3.203, 2.842, 14.343], ["Ti", 5.305, 1.009, 14.39], ["Ti", -1.728, 6.744, 14.964], ["Ti", 0.668, 5.148, 15.058], ["Ti", 3.251, 5.12, 15.821], ["Ti", -1.461, 3.281, 15.984], ["Ti", 1.311, 2.779, 16.472], ["Ti", 3.577, 1.009, 16.543], ["Ti", 6.359, 0.782, 17.14], ["Ti", -1.459, 5.69, 17.488], ["Ti", 1.314, 5.378, 17.912], ["Ti", 3.535, 3.521, 18.149], ["Ti", -0.532, 3.238, 18.676], ["Ti", 1.677, 1.395, 18.908], ["Ti", 4.455, 1.106, 19.351], ["Ti", 3.522, 6.078, 19.606], ["Ti", -0.543, 5.78, 20.159], ["Ti", 1.661, 3.946, 20.374], ["Ti", 4.457, 3.648, 20.858], ["Ti", -0.228, 1.801, 21.117], ["Ti", 2.589, 1.528, 21.614], ["Ti", 1.655, 6.48, 21.849], ["Ti", -2.423, 6.185, 22.345], ["Ti", -0.232, 4.339, 22.594], ["Ti", 2.586, 4.062, 23.088]], "upper_crystal": {"fills_the_heights_above_A": 23.21, "vectors_A": [[6.8825, 0.0, 0.0], [-3.1259, 6.7983, 0.0], [-1.8783, -2.1314, 0.7399]], "atoms_A": [["Ti", -0.536, 5.783, 20.127], ["Ti", 1.653, 6.475, 21.853]]}}, "notes_on_the_results": {"doubts": ["In PBEsol and LDA: the program warned of lost moment."]}, "run_times": ["r²SCAN relaxation between two leads, in our DFT code (90 atoms): 37 s on one H100.", "r²SCAN transmission in our DFT code (134 atoms): 277 s on one H100.", "PBEsol transmission in our DFT code (134 atoms): 313 s on one H100.", "LDA transmission in our DFT code (134 atoms): 326 s on one H100."]}